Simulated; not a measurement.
{"material": "amorphous Ge₅₀Sb₁₉S₃₁", "family": "selector and phase-change alloys", "design": {"base": "Ge", "second": "Sb", "second_percent": 19, "third": "S", "third_percent": 31, "fourth": null, "fourth_percent": 0}, "nominal_atomic_percent": {"Ge": 50.0, "S": 31.0, "Sb": 19.0}, "method": "One cell of this glass, which learned potentials quenched from the melt and DFT then relaxed. One cell's values scatter about the glass's. The melts were cooled under a load, which was chosen to bring six trial glasses near their measured densities. So fast a quench leaves more disorder than a real glass has, and the composition may really crystallise or unmix. The cells were relaxed in r²SCAN+rVV10 at one k-point, without spin, first by VASP and then more tightly by our DFT code, which moved this cell's atoms by up to 0.11 Å. The density, the neighbours, the spectrum and HSE06's levels are our DFT code's, of the cells as it left them. The moduli, the formation energy and any dielectric constant are VASP's, of the cells as VASP had left them. A cell counts as relaxed if no force is over 0.15 eV/Å. A learned potential proposes how the ions follow a strain or a field, and directions in which it slides are pinned. That can leave one cell's modulus a fifth too high. The moduli are Voigt's averages, an upper bound. Neighbours are counted within 0.4 Å of the sum of their covalent radii but not across four-membered rings, and their means are over the atoms. The mean bond length averages each kind of bond's median. The formation energy is from the elements' crystals and molecules, whose runs had their own cutoff and k-meshes, with no correction. The electrons' responses are plain r²SCAN's. The spectrum is our DFT code's, of independent electrons on a 2×2×2 mesh, with the empty bands raised by HSE06's shift. Tauc's line is fitted where α is 100,000 to 400,000 per cm. The index is at 1550 nm, from that spectrum alone. The index leaves out the defects' absorption, below the Tauc gap or under 0.25 eV in r²SCAN. A nearly gapless cell's index can be a fifth from the others'. In plain r²SCAN this cell's gap is 0.33 eV at Γ, but 0.04 eV on the spectrum's mesh, so a gap at Γ overstates its band gap.", "check_against_measurements": {"summary": "Against measurements on chalcogenide films and glasses, this method's mean error, and its root-mean-square error in a change, were: density 3% low and 4% (32 cases, and 1 with no value); Young's modulus 14% low and 20% (32 cases); index 7% high and 11% (18 cases); dielectric constant κ 4% high and 24% (8 cases, and 2 with no value); Tauc gap 22% low and 29% (27 cases). Over amorphous materials of all sorts, they were 1% high and 2% for 50 bond lengths, and 1% high and 13% for 53 coordination numbers. Between like materials the Tauc gap did no better than predicting no change. There were too few cases to judge dielectric constant κ. No formation energy or thermal conductivity was compared. The check didn't have our DFT code's relaxation, spectra and levels, so the errors with those are untested.", "properties": {"density": {"bar": "met", "least_change_taken_as_resolved": "10%"}, "Young's modulus": {"bar": "missed, with an error in a change of 20%, against a bar of 13% and 44% for predicting no change", "least_change_taken_as_resolved": "22%"}, "refractive index": {"bar": "missed, with an error in a change of 11%, against a bar of 3.5% and 22% for predicting no change", "least_change_taken_as_resolved": "13%"}, "mean bond length": {"bar": "missed, with an error in a change of 2.7% among films, against a bar of 2% and 22% for predicting no change", "least_change_taken_as_resolved": "4%"}, "mean coordination number": {"bar": "missed, with an error in a change of 13% (15% among films), against a bar of 10% and 69% for predicting no change", "least_change_taken_as_resolved": "17%"}}, "failed": {"Tauc gap, between like materials": "an error in a change of 29%, against a bar of 9% and 24% for predicting no change"}}, "atoms_in_the_cell": {"Ge": 52, "S": 32, "Sb": 20}, "density_g_per_cm3": 4.613, "youngs_modulus_gpa": null, "mean_coordination": 3.231, "mean_bond_length_angstrom": 2.494, "formation_energy_ev_per_atom": -0.033, "refractive_index": 4.079, "bulk_modulus_gpa": null, "shear_modulus_gpa": null, "hse06_gap_between_levels_at_gamma_ev": 0.507, "failures": ["It gave no response to a field. As VASP had left it, its gap in r²SCAN is under 0.25 eV, which is too narrow for a finite field."], "structure_from_the_learned_potential": {"cubic_cell_side_angstrom": 13.767, "positions_angstrom": {"Ge": [[6.286, 13.569, 5.57], [5.516, 9.192, 1.78], [4.419, 0.656, 13.144], [9.25, 9.479, 4.155], [10.685, 1.96, 0.835], [7.906, 6.864, 9.628], [0.636, 10.532, 7.805], [13.19, 12.821, 2.059], [3.6, 8.434, 6.826], [7.38, 7.9, 6.102], [6.726, 0.709, 7.933], [0.303, 11.948, 4.296], [1.027, 7.061, 1.637], [6.321, 5.413, 10.774], [12.411, 5.391, 8.983], [12.587, 1.603, 10.138], [7.103, 9.164, 11.998], [9.3, 8.274, 11.124], [4.586, 8.155, 9.019], [7.028, 10.55, 3.492], [0.113, 6.886, 10.292], [3.889, 0.113, 5.003], [0.309, 7.756, 5.292], [11.102, 5.774, 5.575], [3.249, 5.871, 4.334], [12.653, 9.627, 2.487], [13.525, 0.338, 12.205], [2.299, 5.739, 10.58], [2.932, 10.754, 6.822], [13.113, 10.059, 5.707], [11.017, 11.331, 12.868], [9.835, 11.877, 1.296], [10.78, 2.947, 11.172], [6.147, 12.692, 13.733], [8.67, 7.376, 1.039], [13.068, 13.648, 5.752], [8.586, 1.701, 11.334], [6.658, 11.589, 11.496], [2.768, 0.49, 1.212], [3.278, 6.381, 12.841], [6.515, 2.966, 10.847], [4.451, 11.49, 10.28], [7.603, 0.652, 3.632], [9.073, 2.627, 4.276], [7.589, 12.487, 2.067], [5.709, 7.022, 12.512], [0.059, 3.314, 8.833], [7.185, 4.156, 7.04], [2.44, 11.743, 1.169], [4.406, 5.768, 9.369], [7.401, 3.165, 0.732], [12.278, 8.019, 12.924]], "S": [[7.336, 3.997, 4.832], [11.02, 3.767, 13.207], [11.05, 13.132, 2.748], [7.588, 9.484, 0.518], [1.707, 7.183, 7.025], [5.276, 2.753, 12.791], [6.537, 11.32, 5.577], [4.596, 11.784, 8.035], [4.957, 7.397, 5.339], [11.751, 6.905, 7.451], [4.595, 5.825, 2.522], [10.423, 4.774, 9.872], [12.557, 7.444, 1.494], [1.09, 4.867, 1.754], [8.293, 2.42, 7.961], [12.983, 10.992, 0.537], [6.893, 6.066, 0.395], [9.564, 3.597, 2.292], [8.447, 1.141, 13.555], [11.316, 13.55, 12.457], [10.339, 9.747, 2.127], [6.052, 1.871, 2.436], [4.576, 11.018, 0.438], [3.451, 9.432, 10.521], [13.322, 6.104, 12.316], [10.069, 7.009, 12.818], [2.181, 8.119, 0.059], [6.738, 8.801, 9.087], [8.367, 6.136, 7.475], [13.115, 5.897, 4.497], [1.868, 8.018, 3.558], [1.605, 3.571, 10.517]], "Sb": [[3.599, 2.025, 3.248], [1.36, 3.33, 6.465], [4.567, 4.286, 7.19], [13.685, 9.615, 10.338], [1.345, 11.924, 12.283], [13.236, 2.258, 4.585], [11.273, 13.29, 9.05], [0.205, 1.401, 0.912], [8.98, 6.813, 4.1], [2.962, 11.535, 4.24], [8.262, 13.177, 9.869], [10.481, 13.207, 6.217], [0.366, 13.164, 8.149], [2.658, 0.894, 7.183], [3.375, 4.422, 0.937], [3.099, 13.684, 10.943], [4.673, 2.034, 9.04], [10.532, 10.304, 6.434], [10.986, 3.081, 6.18], [10.838, 10.229, 10.085]]}}, "structure_relaxed_by_dft": {"cubic_cell_side_angstrom": 13.76, "positions_angstrom": {"Ge": [[6.334, 13.559, 5.545], [5.472, 9.262, 1.884], [4.484, 0.688, 13.12], [9.358, 9.489, 4.121], [10.666, 1.904, 0.805], [7.798, 6.841, 9.554], [0.638, 10.526, 7.921], [13.271, 12.82, 2.199], [3.522, 8.548, 6.781], [7.364, 7.897, 6.029], [6.691, 0.703, 7.922], [0.4, 12.012, 4.432], [1.016, 7.108, 1.617], [6.22, 5.379, 10.654], [12.412, 5.345, 9.009], [12.597, 1.551, 10.242], [7.03, 9.216, 11.948], [9.181, 8.288, 11.041], [4.493, 8.186, 8.973], [7.116, 10.549, 3.505], [0.082, 6.88, 10.293], [3.959, 0.103, 4.81], [0.297, 7.775, 5.267], [11.079, 5.754, 5.596], [3.324, 5.909, 4.336], [12.532, 9.599, 2.575], [13.513, 0.278, 12.3], [2.256, 5.723, 10.608], [2.902, 10.918, 6.859], [13.163, 10.105, 5.757], [11.143, 11.075, 12.919], [9.929, 11.889, 1.265], [10.745, 2.903, 11.161], [6.17, 12.692, 0.017], [8.513, 7.289, 0.993], [13.122, 13.65, 5.949], [8.563, 1.65, 11.261], [6.585, 11.644, 11.501], [2.801, 0.674, 1.184], [3.272, 6.496, 12.798], [6.499, 2.921, 10.727], [4.391, 11.479, 10.295], [7.644, 0.662, 3.607], [9.079, 2.624, 4.254], [7.692, 12.482, 2.06], [5.652, 7.093, 12.316], [0.073, 3.255, 8.905], [7.128, 4.152, 6.974], [2.5, 11.961, 1.261], [4.29, 5.765, 9.265], [7.462, 3.147, 0.578], [12.206, 8.028, 12.906]], "S": [[7.249, 3.908, 4.756], [10.85, 3.761, 13.194], [11.106, 13.024, 2.869], [7.5, 9.396, 0.488], [1.691, 7.194, 6.983], [5.35, 2.778, 12.746], [6.612, 11.304, 5.595], [4.745, 11.612, 8.084], [4.961, 7.463, 5.358], [11.712, 6.855, 7.48], [4.736, 5.938, 2.566], [10.407, 4.721, 9.84], [12.539, 7.456, 1.493], [1.227, 4.923, 1.755], [8.228, 2.445, 7.964], [13.071, 11.007, 0.72], [6.802, 6.0, 0.141], [9.677, 3.56, 2.316], [8.448, 1.071, 13.487], [11.341, 13.36, 12.472], [10.278, 9.674, 2.011], [6.142, 1.822, 2.28], [4.574, 11.065, 0.501], [3.39, 9.408, 10.556], [13.242, 6.092, 12.31], [9.973, 7.084, 12.806], [2.162, 8.196, 0.057], [6.668, 8.782, 8.999], [8.33, 6.128, 7.411], [13.109, 5.876, 4.519], [1.831, 8.074, 3.534], [1.55, 3.559, 10.643]], "Sb": [[3.779, 2.151, 3.212], [1.375, 3.22, 6.539], [4.487, 4.25, 7.088], [13.562, 9.578, 10.384], [1.424, 11.914, 12.41], [13.228, 2.236, 4.642], [11.239, 13.248, 9.124], [0.207, 1.44, 0.965], [9.033, 6.799, 4.076], [3.023, 11.449, 4.166], [8.201, 13.078, 9.819], [10.488, 13.178, 6.316], [0.379, 13.138, 8.413], [2.672, 0.721, 7.019], [3.519, 4.585, 0.93], [3.085, 13.713, 10.974], [4.536, 2.016, 8.93], [10.562, 10.285, 6.456], [10.947, 3.086, 6.184], [10.773, 10.232, 9.982]]}}, "structure_as_vasp_had_left_it": {"cubic_cell_side_angstrom": 13.781, "positions_angstrom": {"Ge": [[6.348, 13.595, 5.553], [5.494, 9.254, 1.882], [4.486, 0.679, 13.156], [9.371, 9.521, 4.131], [10.688, 1.912, 0.808], [7.822, 6.846, 9.574], [0.651, 10.549, 7.924], [13.274, 12.88, 2.212], [3.547, 8.519, 6.792], [7.367, 7.914, 6.033], [6.713, 0.719, 7.931], [0.4, 12.053, 4.439], [1.018, 7.128, 1.618], [6.248, 5.374, 10.682], [12.423, 5.349, 9.029], [12.606, 1.563, 10.253], [7.042, 9.209, 11.977], [9.201, 8.301, 11.06], [4.508, 8.169, 8.993], [7.123, 10.572, 3.502], [0.082, 6.88, 10.306], [3.968, 0.111, 4.842], [0.296, 7.796, 5.266], [11.096, 5.765, 5.602], [3.295, 5.893, 4.331], [12.557, 9.643, 2.579], [13.53, 0.32, 12.319], [2.258, 5.717, 10.623], [2.922, 10.877, 6.876], [13.192, 10.135, 5.758], [11.158, 11.114, 12.95], [9.94, 11.936, 1.275], [10.752, 2.91, 11.175], [6.174, 12.693, 0.006], [8.559, 7.306, 1.005], [13.143, 13.681, 5.973], [8.58, 1.639, 11.286], [6.609, 11.636, 11.507], [2.788, 0.603, 1.19], [3.277, 6.475, 12.819], [6.515, 2.915, 10.762], [4.409, 11.476, 10.306], [7.631, 0.683, 3.593], [9.084, 2.633, 4.253], [7.689, 12.511, 2.058], [5.671, 7.072, 12.362], [0.059, 3.259, 8.909], [7.142, 4.172, 6.984], [2.477, 11.888, 1.215], [4.308, 5.75, 9.295], [7.49, 3.156, 0.563], [12.24, 8.056, 12.911]], "S": [[7.263, 3.931, 4.764], [10.862, 3.769, 13.212], [11.108, 13.074, 2.889], [7.531, 9.41, 0.493], [1.687, 7.204, 6.988], [5.354, 2.777, 12.781], [6.615, 11.334, 5.593], [4.738, 11.637, 8.079], [4.963, 7.442, 5.347], [11.734, 6.861, 7.492], [4.703, 5.889, 2.553], [10.41, 4.734, 9.859], [12.565, 7.501, 1.49], [1.181, 4.934, 1.757], [8.244, 2.465, 7.981], [13.087, 11.065, 0.723], [6.827, 6.013, 0.189], [9.686, 3.573, 2.312], [8.468, 1.062, 13.512], [11.36, 13.399, 12.491], [10.298, 9.714, 2.018], [6.142, 1.884, 2.296], [4.59, 11.046, 0.484], [3.391, 9.41, 10.554], [13.27, 6.106, 12.339], [10.009, 7.101, 12.823], [2.186, 8.196, 0.055], [6.679, 8.788, 9.028], [8.347, 6.148, 7.421], [13.125, 5.894, 4.519], [1.841, 8.087, 3.54], [1.544, 3.55, 10.646]], "Sb": [[3.736, 2.123, 3.206], [1.365, 3.258, 6.54], [4.497, 4.251, 7.094], [13.61, 9.586, 10.409], [1.395, 11.968, 12.372], [13.241, 2.244, 4.65], [11.26, 13.261, 9.153], [0.222, 1.466, 0.97], [9.051, 6.824, 4.083], [3.029, 11.472, 4.224], [8.228, 13.098, 9.817], [10.505, 13.206, 6.34], [0.408, 13.172, 8.43], [2.671, 0.765, 7.037], [3.463, 4.543, 0.924], [3.123, 13.728, 10.979], [4.554, 2.023, 8.954], [10.589, 10.305, 6.474], [10.951, 3.092, 6.193], [10.812, 10.233, 9.991]]}}, "notes_on_the_results": {"why_null": "Values of youngs_modulus_gpa, bulk_modulus_gpa and shear_modulus_gpa that aren't known to be sound are left out."}, "run_times": ["melt and quench on a learned NEP in LAMMPS, and an anneal on PET-MAD-S 1.6, 6 runs (96 to 104 atoms): 852 to 1,157 s each on 4 vCPUs (AMD EPYC, Intel Xeon).", "r²SCAN+rVV10 relaxation in our DFT code, 6 runs (96 to 104 atoms): 53 to 217 s each on 8 vCPUs (AMD EPYC, Intel Xeon).", "r²SCAN optical spectrum and HSE06 levels in our DFT code, 6 runs (96 to 104 atoms): 76 to 113 s each on 16 vCPUs (AMD EPYC)."]}